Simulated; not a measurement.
{"formula": "YAl3(BO3)4", "space_group": "R32", "property": "the elastic constants, and the bulk, shear and Young's moduli", "method": {"name": "small strains, starting from the crystal as relaxed in revPBE", "program": "our DFT code", "run_in": "revPBE", "as_run": ["Our DFT code strained the relaxed crystal, in revPBE."], "by_quantity": ["bulk modulus: revPBE, Hill's mean"], "in_general": "The cell is strained slightly along each independent direction, its atoms are relaxed, and the elastic constants are read from the stresses, in the ground state's own method and magnetic order. The moduli are Hill's means for a dense polycrystal at 0 K. They say how a perfect crystal gives at first, and nothing of when it yields or breaks. Our DFT code, VASP or ABINIT gives the forces and stresses, and our own scripts fit the constants to them. Outside our DFT code they also relax the atoms, and they correct VASP's stress for its cutoff."}, "notes": ["Our DFT code strained the relaxed crystal, in revPBE."], "values": {"bulk_modulus_in_GPa": 176, "shear_modulus_in_GPa": 82, "Young's_modulus_in_GPa": 213}, "structure": {"cell": {"a": 9.404, "c": 7.383}, "sites": [["Y", "3a", 0, 0, 0], ["Al", "9d", 0.4451, 0, 0], ["B", "3b", 0, 0, 0.5], ["B", "9e", 0.5562, 0, 0.5], ["O", "9e", 0.1484, 0, 0.5], ["O", "9e", 0.408, 0, 0.5], ["O", "18f", 0.0318, 0.8159, 0.1878]], "relaxed_in": "revPBE", "starting_structure": "a calculated one from the Materials Project"}, "notes_on_the_results": {"notes": ["Elastic constants in GPa (atoms relaxed under strains of about 1%, x along a and y in the plane of a and b): C₁₁ = 367, C₁₂ = 180, C₁₃ = 80.2, C₃₃ = 241, C₄₄ = 63.7, C₁₄ = 17.0.", "A polycrystal, by Hill's mean: bulk modulus 176 GPa, shear modulus 81.9 GPa, Young's modulus 213 GPa, Poisson's ratio 0.30."]}, "run_times": {"this_calculation": ["Our DFT code, revPBE relaxation in a fixed cell for the elastic constants, 4 runs (20 atoms, 100 k-points): from 15 s (6 steps) to 21 s (7 steps) on 16 vCPUs (AMD EPYC), summing to 74 s.", "Our DFT code, revPBE relaxation in a fixed cell for the elastic constants (20 atoms, 100 k-points, 2 steps): 8 s on 4 vCPUs (AMD EPYC).", "Together these used 20 vCPU-minutes."]}}